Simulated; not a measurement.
{"formula": "NiCoFeO4", "space_group": "Imma", "property": "phonon spectrum", "method": {"name": "harmonic phonons by finite displacements in r²SCAN+U", "program": "The DFT code for the forces and phonopy 4.13 for the interpolation, with our own scripts for the force constants and sums", "known_error": "In our tests of r²SCAN on magnetic insulators, mostly with a U, the highest optical frequency at Γ, without any longitudinal shift, was typically 1% from the measured one and at worst 35% (17 crystals), and the entropy, which lacks the spins' part, up to 22% too low (4)."}, "notes": ["The force constants are from frozen waves at 6 distinct wavevectors, on a superlattice that is at least 11 Å across.", "Its magnetic state has less symmetry than its space group, as has any distortion that comes with it, which can split modes, and where it makes two kinds of one named point, the softer is listed.", "The LO–TO splitting is from Born charges and ε∞ found by perturbation theory with PBEsol+U, on the crystal as relaxed in PBEsol+U, with a U of 3.32 eV on Co, 3.5 eV on Fe and 6.2 eV on Ni, so the longitudinal modes and the highest frequency are less sure than the rest.", "The optical frequencies at Γ are without the shift of the longitudinal modes.", "The sums over the modes are given whether or not the crystal survives to each temperature, and leave out anharmonicity, thermal expansion and the spins' part.", "The forces are those of its calculated ferrimagnetic order at 0 K.", "An instability between the calculated wavevectors could be missed, as could a weak one to a uniform strain.", "The Debye temperature is that of a Debye spectrum with the same mean frequency, and can lie far from the usual one, which rests on the sound waves.", "The dispersion's lines are in the reciprocal axes of the conventional cell, and run from Γ up to the wave that doubles the primitive cell. A point with * is interpolated, which is least sure for the lowest branches, and can make a real mode imaginary. At ζ = 0 the longitudinal modes have their shift for that direction. The moments make some equivalent directions unlike. Each line is only one of those, and its indices don't say which.", "Wavevectors q are in the reciprocal axes of the conventional cell.", "The remaining notes are on the crystal's structure and ground state.", "In our tests on oxides, the gap in r²SCAN with a U missed measured ones by 0.5 eV on average, and was about as often too wide as too narrow.", "r²SCAN+U can choose the wrong magnetic order, or give one to a crystal that really has none."], "values": {"has_imaginary_modes": false, "highest_frequency_cm-1": 721, "optical_frequencies_at_gamma_cm-1": [183, 197, 202, 211, 212, 214, 216, 216, 226, 265, 304, 344, 346, 352, 367, 373, 393, 394, 400, 408, 442, 456, 473, 475, 477, 493, 496, 499, 507, 510, 520, 557, 573, 581, 583, 618, 620, 694, 704], "highest_longitudinal_frequency_at_gamma_cm-1": 721, "frequencies_at_zone_boundary_cm-1": {"q = (0, 1/2, 1/2)": [105, 105, 139, 142, 200, 201, 219, 219, 224, 241, 255, 259, 261, 279, 289, 343, 352, 367, 396, 405, 409, 412, 434, 440, 445, 450, 474, 482, 486, 487, 490, 507, 513, 532, 565, 566, 610, 617, 619, 624, 704, 713], "q = (1/2, 0, 1/2)": [109, 115, 139, 142, 175, 193, 201, 212, 231, 243, 247, 272, 285, 290, 307, 324, 334, 360, 371, 405, 409, 410, 434, 439, 450, 453, 457, 489, 493, 498, 503, 508, 534, 540, 552, 552, 580, 584, 657, 668, 697, 699], "q = (0, 0, 1)": [129, 140, 149, 160, 190, 210, 214, 224, 224, 234, 247, 271, 278, 288, 304, 304, 313, 379, 384, 392, 407, 433, 446, 455, 456, 460, 460, 465, 465, 497, 501, 516, 521, 529, 538, 566, 602, 629, 632, 633, 691, 708], "q = (1/2, 1/2, 0)": [141, 141, 152, 152, 200, 200, 213, 213, 239, 239, 255, 255, 271, 271, 316, 316, 331, 331, 392, 392, 428, 428, 447, 447, 449, 449, 469, 469, 485, 485, 518, 518, 526, 526, 556, 556, 580, 580, 675, 675, 678, 678]}, "dispersion_cm-1": {"(ζ, 0, 0)": {"ζ = 0": [0, 0, 0, 183, 197, 202, 211, 212, 214, 216, 216, 230, 265, 304, 344, 346, 352, 369, 373, 393, 394, 400, 408, 442, 456, 474, 475, 478, 493, 496, 499, 507, 520, 537, 557, 573, 581, 583, 620, 689, 694, 704], "ζ = 1/2*": [94, 121, 163, 166, 174, 200, 204, 206, 206, 218, 237, 275, 303, 311, 313, 316, 318, 355, 377, 394, 416, 418, 431, 434, 438, 457, 474, 487, 487, 500, 503, 521, 529, 542, 548, 555, 574, 588, 663, 669, 689, 695], "ζ = 1": [129, 140, 149, 160, 190, 210, 214, 224, 224, 234, 247, 271, 278, 288, 304, 304, 313, 379, 384, 392, 407, 433, 446, 455, 456, 460, 460, 465, 465, 497, 501, 516, 521, 529, 538, 566, 602, 629, 632, 633, 691, 708]}, "(0, ζ, 0)": {"ζ = 0": [0, 0, 0, 183, 197, 206, 211, 212, 214, 216, 216, 226, 265, 304, 346, 352, 360, 367, 373, 393, 394, 400, 408, 449, 456, 475, 475, 486, 493, 496, 499, 507, 510, 520, 557, 581, 583, 618, 620, 655, 694, 704], "ζ = 1/2*": [96, 117, 152, 176, 185, 193, 210, 223, 226, 227, 247, 247, 249, 316, 317, 325, 333, 371, 398, 402, 410, 415, 416, 440, 458, 463, 466, 481, 484, 491, 497, 504, 519, 522, 560, 579, 595, 610, 624, 652, 688, 709], "ζ = 1": [129, 140, 149, 160, 190, 210, 214, 224, 224, 234, 247, 271, 278, 288, 304, 304, 313, 379, 384, 392, 407, 433, 446, 455, 456, 460, 460, 465, 465, 497, 501, 516, 521, 529, 538, 566, 602, 629, 632, 633, 691, 708]}, "(0, 0, ζ)": {"ζ = 0": [0, 0, 0, 183, 197, 202, 211, 212, 214, 216, 219, 226, 266, 304, 344, 346, 352, 367, 381, 393, 394, 400, 410, 442, 457, 473, 475, 477, 494, 496, 499, 507, 510, 534, 557, 573, 581, 618, 620, 638, 704, 721], "ζ = 1/2*": [84, 85, 141, 161, 184, 200, 204, 209, 218, 222, 232, 246, 282, 291, 331, 344, 354, 366, 372, 393, 403, 409, 420, 441, 457, 465, 465, 482, 484, 493, 500, 511, 515, 530, 548, 570, 605, 610, 626, 636, 704, 714], "ζ = 1": [129, 140, 149, 160, 190, 210, 214, 224, 224, 234, 247, 271, 278, 288, 304, 304, 313, 379, 384, 392, 407, 433, 446, 455, 456, 460, 460, 465, 465, 497, 501, 516, 521, 529, 538, 566, 602, 629, 632, 633, 691, 708]}}, "density_of_states": {"bin_width_cm-1": 40, "percent_of_modes": [0, 1, 2, 5, 6, 11, 5, 6, 6, 5, 9, 10, 11, 6, 6, 3, 3, 5]}, "mean_frequency_cm-1": 395, "mean_frequency_by_element_cm-1": {"Ni": 254, "Co": 331, "Fe": 269, "O": 477}, "debye_temperature_of_the_mean_frequency_K": 757, "widest_gap_cm-1": 0, "zero_point_energy_meV_per_atom": 73.4, "vibrational_free_energy_meV_per_atom": {"50 K": 73, "100 K": 73, "200 K": 67, "298 K": 54, "600 K": -19, "1000 K": -170}, "vibrational_entropy_J_per_K_mol_atoms": {"50 K": 0.4, "100 K": 2.5, "200 K": 9.0, "298 K": 15.4, "600 K": 30.0, "1000 K": 42.1}, "isochoric_heat_capacity_J_per_K_mol_atoms": {"50 K": 1.3, "100 K": 5.4, "200 K": 13.6, "298 K": 18.3, "600 K": 22.9, "1000 K": 24.2}, "isochoric_specific_heat_at_298_K_J_per_g_K": 0.539, "mean_on_site_force_constant_N_per_m": {"Ni": 259, "Co": 442, "Fe": 301, "O": 232}, "rms_displacement_along_one_axis_at_298_K_Å": {"Ni": 0.061, "Co": 0.053, "Fe": 0.061, "O": 0.068}, "rms_displacement_along_one_axis_at_0_K_Å": {"Ni": 0.037, "Co": 0.033, "Fe": 0.037, "O": 0.051}, "rms_displacement_by_axis_at_298_K_Å": {"Ni": {"a": 0.061, "b": 0.06, "c": 0.061}, "Co": {"a": 0.051, "b": 0.054, "c": 0.053}, "Fe": {"a": 0.061, "b": 0.062, "c": 0.06}, "O": {"a": 0.067, "b": 0.069, "c": 0.067}}}, "structure": {"cell": {"a": 5.782, "b": 5.772, "c": 8.254}, "sites": [["Ni", "4a", 0, 0, 0], ["Co", "4c", 0.25, 0.25, 0.25], ["Fe", "4e", 0, 0.25, 0.6164], ["O", "8h", 0, 0.0245, 0.248], ["O", "8i", 0.2411, 0.25, 0.018]], "relaxed_in": "r²SCAN+U (U = 2.4 eV on Ni, 2.3 eV on Co and 2.5 eV on Fe)", "starting_structure": "a guess, made by putting other elements into another crystal's structure, and relaxing or resizing it with learned potentials"}, "ground_state": {"method": "r²SCAN+U", "program": "dft", "energy_above_hull_meV_per_atom": 12, "magnetic_order": "ferrimagnetic"}, "notes_on_the_results": {"notes": ["The zone's boundary is listed only where a wave doubles the cell. The softest mode there has 30% of its kinetic energy on Co, 27% on O, 23% on Ni and 19% on Fe, and moves the atoms mostly along a. Ni moves furthest.", "The spectrum has no gap wider than 6 cm⁻¹."]}, "run_times": {"this_property": ["r²SCAN+U single point, 112 runs (spin-polarised): from 20 s (14 atoms, 192 k-points) to 2.2 min (28 atoms, 96 k-points) on 16 vCPUs (AMD EPYC), summing to 2.8 h.", "PBEsol+U single point (14 atoms, 4×4×4 k-mesh, spin-polarised): 13 s on 4 vCPUs (AMD EPYC).", "PBEsol+U relaxation, 2 runs (14 atoms, spin-polarised): 11 s (4×4×4 k-mesh, 6 steps) and 17 s (300 k-points, 2 steps) on 16 vCPUs (AMD EPYC).", "PBEsol+U single point with band energies, 3 runs (14 atoms, 300 k-points, spin-polarised): from 12 s (bands at 15 k-points) to 18 s (bands at 135 k-points) on 16 vCPUs (AMD EPYC), summing to 43 s.", "PBEsol+U DFPT permittivity and Born charges with their ground state (14 atoms, 180 k-points, 720-point k-mesh for the field's response in a reduced basis, spin-polarised): 7.9 min on 16 vCPUs (AMD EPYC).", "phonopy, phonon spectrum and thermal properties from given force constants (14 atoms): 10 s on 4 vCPUs (AMD EPYC).", "phonopy, phonon density of states from given force constants (14 atoms): 5 s on 4 vCPUs (AMD EPYC).", "phonopy, phonon dispersion from given force constants (14 atoms): 2 s on 4 vCPUs (AMD EPYC).", "Together these used 48 vCPU-hours."]}}